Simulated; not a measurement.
{"formula": "TiCl3", "space_group": "C2/c", "property": "electric field gradients and quadrupole couplings", "method": {"name": "r²SCAN+U+rVV10 (U = 1.4 eV on Ti)", "program": "dft", "known_error": "In our tests on 74 crystals, none a known magnet or with a U, 83 quadrupole couplings lay typically 10% from the measured ones, but small ones can be far off, and in four salts with nearly degenerate d orbitals Fe's Mössbauer splittings were mostly 1.6 to 3 times too large."}, "notes": ["The gradients are for atoms at rest. Vzz is the tensor's principal value of largest size. A coupling is the size of eQVzz/h, for the isotope's tabulated quadrupole moment Q (Stone, IAEA, INDC(NDS)-0833, 2021). A site's number counts its element's sites in the structure's order.", "The gradients are those of the magnetic state, whose order, uneven filling of the orbitals or slight distortion can give a site a gradient or an asymmetry that the structure's symmetry forbids. Where it makes a site's atoms differ, the largest is given. An NQR line leaves out the hyperfine field of that order, which would split it.", "The remaining notes are on the crystal's structure and ground state.", "In our tests on five chlorides and bromides, the gap in r²SCAN with a U was up to 1.5 eV too narrow.", "r²SCAN+U+rVV10 can choose the wrong magnetic order, or give one to a crystal that really has none.", "A U can give moments to a compound with one d electron that really has none, as it does the metal SrVO₃, and VO₂, whose ions really pair.", "With a U, an order of the d orbitals can distort a crystal far more than it really does."], "caution": "The crystal's structure or ground state is in some doubt; see the notes after the results.", "values": {"sites": {"Ti1": {"Vzz_1e21_V_per_m2": 6.54, "asymmetry": 0.0, "isotope": "49Ti", "quadrupole_coupling_size_MHz": 39.0, "highest_NQR_line_MHz": 8.36}, "Ti2": {"Vzz_1e21_V_per_m2": 6.55, "asymmetry": 0.0, "isotope": "49Ti", "quadrupole_coupling_size_MHz": 39.1, "highest_NQR_line_MHz": 8.38}, "Cl1": {"Vzz_1e21_V_per_m2": -5.69, "asymmetry": 0.55, "Vzz_axis": "at 89° to its shortest bond (to Ti)", "isotope": "35Cl", "quadrupole_coupling_size_MHz": 11.2, "highest_NQR_line_MHz": 5.89}, "Cl2": {"Vzz_1e21_V_per_m2": -8.0, "asymmetry": 0.33, "Vzz_axis": "at 89° to its shortest bond (to Ti)", "isotope": "35Cl", "quadrupole_coupling_size_MHz": 15.8, "highest_NQR_line_MHz": 8.04}, "Cl3": {"Vzz_1e21_V_per_m2": -8.02, "asymmetry": 0.34, "Vzz_axis": "at 89° to its shortest bond (to Ti)", "isotope": "35Cl", "quadrupole_coupling_size_MHz": 15.8, "highest_NQR_line_MHz": 8.07}}}, "structure": {"cell": {"a": 6.107, "b": 10.847, "c": 11.642, "beta": 90.56}, "sites": [["Ti", "4e", 0, 0.0062, 0.25], ["Ti", "4e", 0, 0.328, 0.25], ["Cl", "8f", 0.149, 0.1673, 0.1291], ["Cl", "8f", 0.181, 0.1564, 0.6315], ["Cl", "8f", 0.1806, 0.4907, 0.1317]], "relaxed_in": "r²SCAN+U+rVV10 (U = 1.4 eV on Ti)", "starting_structure": "a measured one from the Crystallography Open Database"}, "ground_state": {"method": "r²SCAN+U+rVV10", "program": "dft", "energy_above_hull_meV_per_atom": 0, "magnetic_order": "antiferromagnetic", "kind_of_order_is_decided_in_this_method": false}, "notes_on_the_results": {"notes": ["By Löwdin's projections, Cl1's p orbital along the axis of Vzz holds 1.87 electrons, and the two across it 1.78 each on average; Cl2's p orbital along the axis of Vzz holds 1.90 electrons, and the two across it 1.77 each on average; Cl3's p orbital along the axis of Vzz holds 1.90 electrons, and the two across it 1.77 each on average. These counts move charge from anions to cations, so they compare only between sites with like neighbours, and to about 0.03 electron. In our tests an imbalance of under 0.2 electron followed the gradient poorly.", "The remaining notes are on the crystal's structure and ground state.", "The crystal's relaxation began in space group P-31c with 16 atoms in the primitive cell, and didn't keep that symmetry.", "The magnetic order is undecided, since the lowest states are too close to rank with confidence.", "The electrons with a U may settle in several states, and this is the lowest that a search found in this cell."]}, "run_times": {"this_property": ["r²SCAN+U+rVV10 single point with electric field gradients (32 atoms, 48 k-points, spin-polarised): 34 s on 16 vCPUs (AMD EPYC).", "r²SCAN+U+rVV10 single point (32 atoms, 48 k-points, spin-polarised): 43 s on 16 vCPUs (AMD EPYC).", "Together these used 21 vCPU-minutes."]}}